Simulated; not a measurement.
{"formula": "Zn2InPN4", "space_group": "Pmn2_1", "property": "core-level shift in X-ray photoemission", "of": {"line": "N 1s", "reference": "TiN, in space group 225"}, "method": {"name": "r²SCAN without spin–orbit coupling, with a core electron taken out of one atom in a supercell of 64 atoms, and the valence electrons relaxed (ΔSCF). Our own script subtracts the reference crystal's result", "program": "VASP 6.6.1, with our DFT code and pydefect 0.10.1 for a charged supercell's images", "known_error": "In our tests on 31 lines of mostly covalent crystals with a gap and no oxygen or halogen, it missed the measured shifts by 0.3 eV on average, usually too high, and by about 0.9 in diamond, AlN and ZnS, while in ionic oxides most shifts were about 1 eV too high."}, "notes": ["The hole leaves the supercell charged. The screening part includes a correction of +0.42 eV for its periodic images, with the electrons' permittivity of 5.2 to 5.5 that our DFT code gives in r²SCAN.", "Counted from the valence band's top, as the known error's measurements of such crystals are too, a shift tells as much of that top as of the atom's charge. Counted from the Fermi level, as most spectra are, the line would lie higher by up to that top's real distance from the conduction band. The top is r²SCAN's, whose error differs between kinds of state, so a small shift between two crystals with unlike tops may be the functional's.", "The sites of N are numbered as the structure lists them, and a value without a site is the mean over its atoms.", "A positive shift is a higher binding energy than the reference's. The initial-state part is from the level's depth in the ground state, and the screening part is positive where the hole is screened less well than in the reference. Satellites, vibrations and surfaces are left out.", "The level's depth is from the crystal's own cell, and the screening part from two runs of the supercell with the same settings, with the hole and without. There the hole's atom is a species of its own, and the others may have softer PAW files.", "The reference was calculated at its measured structure.", "The remaining notes are on the crystal's structure and ground state.", "The gap in r²SCAN is typically 20 to 30% too narrow, by our tests."], "structure": {"cell": {"a": 6.389, "b": 5.513, "c": 5.226}, "sites": [["Zn", "4b", 0.2477, 0.1694, 0], ["In", "2a", 0, 0.3476, 0.4986], ["P", "2a", 0, 0.6806, 0.0015], ["N", "2a", 0, 0.3912, 0.9101], ["N", "2a", 0, 0.6958, 0.3169], ["N", "4b", 0.2095, 0.8222, 0.8866]], "relaxed_in": "r²SCAN", "starting_structure": "a calculated one from the Alexandria database"}, "values": {"binding_energy_from_the_valence_band_top_eV": 396.01, "binding_energy_shift_eV": -1.16, "initial_state_part_eV": -2.13, "screening_part_eV": 0.97, "binding_energy_from_the_valence_band_top_by_site_eV": {"N1": 396.0, "N2": 395.89, "N3": 396.07}, "binding_energy_shift_by_site_eV": {"N1": -1.17, "N2": -1.28, "N3": -1.1}, "initial_state_part_by_site_eV": {"N1": -2.1, "N2": -2.31, "N3": -2.05}, "screening_part_by_site_eV": {"N1": 0.93, "N2": 1.03, "N3": 0.96}, "counted_from": "the valence band's top", "reference_counted_from": "the Fermi level"}, "ground_state": {"method": "r²SCAN", "program": "our DFT code", "energy_above_hull_meV_per_atom": 0, "magnetic_order": "none"}, "run_times": {"this_property": ["Our DFT code, r²SCAN DFPT permittivity and Born charges with their ground state (16 atoms, 96 k-points, further k-points of its own for the field's response): 20 s on 16 vCPUs (AMD EPYC).", "pydefect, image-charge correction: 2 s on 4 vCPUs (Intel Xeon).", "Its runs, timed or not, include those on its reference."]}}